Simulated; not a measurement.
{"formula": "MgPtAl", "space_group": "Pnma", "property": "orbital make-up of the electronic states", "method": {"name": "r²SCAN, with Löwdin's projections of the states", "program": "our DFT code", "known_error": "In our tests on 61 crystals, our DFT code and VASP agreed within 0.05 eV on a centre and 1 point on a share nine times in ten, but another choice of orbitals often changes a share by 10 to 60% of itself, and typically moves a centre by 0.1 eV, or by 0.3 for an early metal's d and 0.7 for a metal's p."}, "notes": ["Our DFT code projects the states on free atoms' orbitals, made orthogonal by Löwdin's method, and our own script averages over energy, so counts and shares are approximate.", "A shell's centre is the mean energy of the middle 80% of its filled states, over all its element's atoms, and its marks are the means around their 10% and 90% points. Its count includes its share of the bonds, so a formally empty shell has one too.", "Energies are from the Fermi level, and states are counted down to −12 eV, or −17 for Al 3p. A shell may have gaps between its marks, so its centre is a mean and needn't be a level. Weight in a distant band can pull a mark far out, and the centre too.", "Densities of states are of both spins, and are converged to about 5%, except beside narrow peaks and in dips. Those at the Fermi level are averaged over about 0.1 eV, so beside a steep edge they take in its tail.", "The rest of the states lies in shells that aren't named, such as most elements' outer s, or in no orbital, as between the atoms. Most metals' empty p shells aren't projected on, so their neighbours' counts and shares take in part of that weight.", "These states are calculated without spin–orbit coupling, which would split Pt 5d."], "structure": {"cell": {"a": 6.458, "b": 4.006, "c": 7.789}, "sites": [["Mg", "4c", 0.0334, 0.25, 0.1663], ["Pt", "4c", 0.271, 0.25, 0.8646], ["Al", "4c", 0.1464, 0.25, 0.5536]], "relaxed_in": "r²SCAN", "starting_structure": "a calculated one from the Open Quantum Materials Database"}, "values": {"filled_shells": {"Pt 5d": {"electrons_per_atom": 9.2, "centre_eV": -3.99, "lower_mark_eV": -5.3, "upper_mark_eV": -2.7}, "Al 3p": {"electrons_per_atom": 2.5, "centre_eV": -3.82, "lower_mark_eV": -7.2, "upper_mark_eV": -0.5}}, "states_at_the_fermi_level_per_eV_per_atom": 0.33, "mean_states_per_eV_per_atom_in_ranges_from_the_fermi_level": {"−1.5 to 0 eV": 0.33, "−0.3 to 0 eV": 0.34, "0 to 0.3 eV": 0.32, "0 to 1.5 eV": 0.3}, "shares_at_the_fermi_level_percent": {"Al 3p": 48, "Pt 5d": 17, "the rest": 35}, "states_at_the_fermi_level_per_eV_per_atom_of_its_element": {"Pt 5d": 0.17, "Al 3p": 0.47}}, "ground_state": {"method": "r²SCAN", "program": "our DFT code", "energy_above_hull_meV_per_atom": 0, "magnetic_order": "none"}, "notes_on_the_results": {"notes": ["Within 1.5 eV of the Fermi level the density of states, per eV and atom and averaged over about 0.1 eV, is highest (0.35) at −0.45 eV. Within 1.5 eV of the Fermi level it is lowest (0.25) at the lower end of that range."]}, "run_times": {"this_property": ["Our DFT code, r²SCAN single point with density of states (12 atoms, 270 k-points, 1,440-point k-mesh for the density of states): 24 s on 16 vCPUs (AMD EPYC)."]}}